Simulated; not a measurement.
{"formula": "CaAg2", "space_group": "Imma", "property": "phonon-limited electrical resistivity", "method": {"name": "Harmonic phonons and their coupling to the electrons by linear response in r²SCAN, without spin–orbit coupling, and then the Boltzmann equation, whose result our own script scales to the converged plasma energy", "program": "dft", "known_error": "In our tests it gave 0.35 to 1.6 times the measured resistivities of 37 compounds, and typically 0.85 times."}, "notes": ["The mesh of phonons stands for a supercell 12 Å wide. The electrons' smearing of 0.4 eV, with which the phonons were calculated, can hide a weak charge-density wave. For the sums over the Fermi surface, the phonons and their coupling were interpolated onto a much denser mesh.", "The resistivity that is given without an axis is the inverse of the conductivity's mean over directions, the mean free path is a mean too, and the plasma energy a root mean square.", "In our tests on 20 superconductors, λ in r²SCAN was typically 1.5 times the value inferred from experiment."], "caution": "Some of these results are doubtful; see the notes after them.", "values": {"resistivity_300K_microohm_cm": 7.7, "resistivity_by_axis_300K_microohm_cm": {"a": 5.8, "b": 11, "c": 8.2}, "resistivity_rise_300K_percent_per_K": 0.35, "resistivity_77K_microohm_cm": 1.6, "resistivity_of_8nm_wire_along_best_of_three_axes_300K_microohm_cm": 17, "current_weighted_mean_free_path_300K_nm": 20, "drude_lifetime_300K_fs": 23, "electronic_thermal_conductivity_by_wiedemann_franz_300K_W_per_m_K": 95, "plasma_energy_eV": 5.3, "plasma_energy_by_axis_eV": {"a": 5.9, "b": 4.8, "c": 5.1}, "root_mean_square_fermi_speed_1e6_m_per_s": 0.84, "states_of_both_spins_at_fermi_level_per_eV_per_atom": 0.34, "electron_phonon_coupling_lambda": 0.19, "transport_electron_phonon_coupling": 0.18, "phonon_energy_below_which_half_of_the_transport_coupling_lies_meV": 9.7, "phonon_energy_below_which_half_of_the_resistivity_at_77K_lies_meV": 7.0}, "structure": {"cell": {"a": 4.688, "b": 7.262, "c": 8.118}, "sites": [["Ca", "4e", 0, 0.25, 0.0466], ["Ag", "8h", 0, 0.0519, 0.6624]], "relaxed_in": "r²SCAN", "starting_structure": "a calculated one from the Materials Project"}, "ground_state": {"method": "r²SCAN", "program": "dft", "energy_above_hull_meV_per_atom": 0, "magnetic_order": "none"}, "notes_on_the_results": {"notes": ["In μΩ cm, the resistivity is 1207 times the transport coupling, λ_tr, over the square of the plasma energy in eV, times 0.98 for how fully 300 K excites the phonons, and times 0.99 for the rest: the current favours the states that scatter least, and the bands change within kT of the Fermi level. The rise with temperature and the value at 77 K are by Ziman's formula, which at 77 K lay 10 to 80% above the full Boltzmann equation in our tests.", "The wire is a square one along a, the best of three directions at right angles, whose walls scatter every electron diffusely. Wires in other directions may differ: in our two tests on cubic metals, they gave up to 7% more in NiAl, and about twice as much in ReO₃.", "The mean free path isn't scaled to the converged plasma energy, and its convergence with the mesh for the Fermi surface wasn't checked. With an eighth of the points on the mesh for the Fermi surface, the resistivity comes out within 1%, and the wire's differs by 1%. The full mesh's density of states is within 3% of the converged one. The phonons' own mesh wasn't refined. At q = (0, 0.5, 0.5) and q = (0.5, 0, 0.5) in the reciprocal axes of the cell that is given, where a distortion would double the primitive cell, the phonons are merely interpolated, so an instability there could be missed.", "The remaining notes are on the crystal's structure and ground state.", "Learned potentials relaxed some other structures of this formula and put them higher, and DFT didn't calculate them, so one may still be lower."]}, "run_times": {"this_property": ["r²SCAN single point, 2 runs (6 atoms): 7 s (75 k-points) and 16 s (648 k-points) on 4 vCPUs (AMD EPYC).", "r²SCAN relaxation (6 atoms, 288 k-points, 4 steps): 19 s on 4 vCPUs (AMD EPYC).", "r²SCAN DFPT electron–phonon coupling with its ground state, Boltzmann resistivity and Eliashberg equations (6 atoms, 432 k-points, 16-point q-mesh, 8,192-point fine k- and q-mesh): 52 min on 60 vCPUs (AMD EPYC).", "Together these used 52 vCPU-hours."]}}